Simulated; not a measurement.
{"formula": "Ru2HfSn", "space_group": "Fm-3m", "property": "relaxed structure and ground state", "method": {"name": "r²SCAN", "program": "ABINIT 10.8.3", "in_general": "The crystal is relaxed with density functional theory in ABINIT, a plane-wave PAW code, using r²SCAN, a meta-GGA functional, with spin. DFT starts from a learned potential's guess (PET-MAD or PET-OMat) where that lies near the starting structure, and from the starting structure too where the guess goes far. A few collinear magnetic orders are tried wherever a moment survives, and the relaxation keeps the starting symmetry unless such an order lowers it. All this is at 0 K, for perfectly ordered crystals, without zero-point energy, spin–orbit coupling, a Hubbard U or long-range dispersion forces. ABINIT's PAW files are the JTH set, which was made with PBE.", "caveats": ["Grey tin, the reference for Sn, really lies about 0.02 eV per atom below white tin, the metal (Mehl et al., arXiv:2010.07168), and r²SCAN makes that 0.13. So a metal's formation energy can be about 0.1 eV too high for each Sn atom, as our fit to measured intermetallics also finds, with a wide scatter. That changes its energy above competing phases only as far as elemental Sn is one of those competing phases."]}, "notes": ["Grey tin, the reference for Sn, really lies about 0.02 eV per atom below white tin, the metal (Mehl et al., arXiv:2010.07168), and r²SCAN makes that 0.13. So a metal's formation energy can be about 0.1 eV too high for each Sn atom, as our fit to measured intermetallics also finds, with a wide scatter. That changes its energy above competing phases only as far as elemental Sn is one of those competing phases."], "structure": {"cell": {"a": 6.403}, "sites": [["Ru", "8c", 0.25, 0.25, 0.25], ["Hf", "4a", 0, 0, 0], ["Sn", "4b", 0.5, 0.5, 0.5]], "relaxed_in": "r²SCAN", "starting_structure": "a calculated one from the Materials Project", "before_relaxation": {"space_group": "Fm-3m", "cell": {"a": 6.402}, "sites": [["Ru", "8c", 0.25, 0.25, 0.25], ["Hf", "4a", 0, 0, 0], ["Sn", "4b", 0.5, 0.5, 0.5]]}}, "values": {"volume_Å3_per_atom": 16.41, "density_g_per_cm3": 12.64, "formation_energy_eV_per_atom": -0.702, "band_gap_eV": 0.0, "magnetic_order": "none"}, "notes_on_the_results": {"notes": ["Relaxed Ru₂HfSn: space group Fm-3m, 4 atoms in the primitive cell, 16.41 Å³ per atom, 12.64 g/cm³", "Neighbours: Ru has 4 Hf at 2.77 Å, 4 Sn at 2.77 Å and 6 Ru at 3.20 Å. Hf has 8 Ru at 2.77 Å and 6 Sn at 3.20 Å. Sn has 8 Ru at 2.77 Å and 6 Hf at 3.20 Å.", "Formation energy: −0.702 eV per atom, from hcp Ru (space group P6_3/mmc), hcp Hf (space group P6_3/mmc) and grey Sn (space group Fd-3m).", "Magnetism: no moments. No lower state came from starting with parallel spins. The first, coarse run had moments, which died in the relaxation.", "Band gap (r²SCAN): none, as the valence and conduction bands overlap, by at least 0.14 eV. The density of states at the Fermi level, averaged over about 0.1 eV, is 0.04 per eV per atom."]}, "run_times": {"this_calculation": ["The learned potential PET-MAD, first guess at the structure, which DFT may not use (4 atoms): 13 s on 4 vCPUs (AMD EPYC).", "ABINIT, r²SCAN single point, 3 runs (4 atoms, light settings): from 42 s (7×7×7 k-mesh) to 1.9 min (7×7×7 k-mesh, spin-polarised) on 16 vCPUs (AMD EPYC), summing to 3.8 min.", "The learned potential PET-OMat, finite-difference Hessian to precondition DFT's relaxation, 3 runs (4 atoms): 8 to 10 s each on 4 vCPUs (AMD EPYC), summing to 27 s.", "ABINIT, r²SCAN relaxation, 3 runs (4 atoms, 2 steps): from 2.8 min (12×12×12 k-mesh) to 3.3 min (7×7×7 k-mesh, spin-polarised) on 16 vCPUs (AMD EPYC), summing to 9.3 min.", "ABINIT, r²SCAN single point with band energies (4 atoms, 9×9×9 k-mesh, bands at 259 k-points): 2.3 min on 16 vCPUs (AMD EPYC).", "Together these used 4.1 vCPU-hours."]}}